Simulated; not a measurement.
{"material": "amorphous SiO₂/largely crystalline HfO₂ with an oxide layer of 75% Ba and 25% Tb", "family": "dipole layers between amorphous silica and largely crystalline hafnia", "design": {"dopant": "Tb", "codopant": "Ba", "share": 75}, "added_cations_1e14_per_cm2": {"Ba": 5.44, "Tb": 1.81}, "method": "Learned potentials made this structure. NEP89 quenched the two films, and PET-MAD relaxed them, and then, with every mass set to 25 u, melted the middle of the stack at 5000 K, held it at 3200 K for 4.5 ps, cooled it to 1400 K in 9 ps and then to 100 K, and relaxed it. r²SCAN in our DFT code at 500 eV (PAW, Γ point, dipole correction) then relaxed it for up to 12 steps, towards 0.12 eV/Å. Atoms tagged 0 stayed where the potentials put them, and those tagged 2 moved as one body. The undoped stacks' and crystalline oxides' values were calculated beforehand in our DFT code, with the same PAW files. A threshold shift is the vacuum step of a blank, which is the same stack with a layer of HfO₂, less this stack's. The learned potential is poor for open 4f shells, so it melted Y in place of Tb, and only the DFT relaxation tells the two apart. There Tb is trivalent, with its 4f electrons held in the core, so their levels are left out of the gap.", "check_against_measurements": "This method missed its check: for six elements, differences between mean shifts were 0.32 V off, where 0.25 was allowed and predicting no change gives 0.44. That supports a large change's direction, and not its size. The other quantities are unchecked. No measured shift was compared for Ba. No measured shift was compared for Tb.", "limits": "There is no silicon channel, gate metal or fixed charge, and the layer was put at the interface by hand. The potentials have no explicit long-range electrostatics. PET-MAD's energies favour large dipoles more than r²SCAN's do, so it probably exaggerates differences between layers. The slab's free faces can set its gap. The melt's height is fixed by an assumed volume for each oxide, which the added thickness mostly repeats.", "note": "This is one small glass. Its step scatters from glass to glass by 0.6 to 1.2 V, depending on the layer, so only the mean of many is a prediction. A state's shares are as our DFT code divides it among the atoms, and another division would give other shares.", "caution": "Some of these results are doubtful; see the notes after them.", "zero_of_the_shifts": "The blank only adds HfO₂ to HfO₂, which should shift nothing, yet its vacuum step lies 0.26 ± 0.05 V from that of the stack with no layer, for an unknown cause. So the zero of these shifts is unsure by about that much, and those from the blank were mostly more negative than the measured ones.", "threshold_shift_of_all_cells_V": {"mean": -1.059, "standard_error": 0.084, "cells": 127, "mean_from_the_stack_with_no_layer": -0.798}, "r2SCAN": {"vacuum_step_hafnia_less_silica_eV": -0.779, "slab_gap_eV": 4.272, "highest_filled_state_shares": {"O": 0.93, "Si": 0.0, "Hf": 0.04, "Ba": 0.03, "Tb": 0.0}, "lowest_empty_state_shares": {"O": 0.44, "Si": 0.0, "Hf": 0.54, "Ba": 0.02, "Tb": 0.0}, "threshold_shift_V": -0.866, "largest_force_left_eV_per_angstrom": 0.114, "dopants": {"Ba": {"effective_coordination_number": 5.81, "oxygen_bond_angstrom": 2.755, "share_of_its_oxygens_on_Si": 0.34, "share_of_its_oxygens_on_Hf": 0.66}, "Tb": {"effective_coordination_number": 5.71, "oxygen_bond_angstrom": 2.271, "share_of_its_oxygens_on_Si": 0.44, "share_of_its_oxygens_on_Hf": 0.56}}, "Si_O_Si_bridges": 45, "oxygens_on_one_Si": 7, "O_O_bonds": 0}, "structure_from_the_learned_potentials": {"cell_angstrom": [10.5, 10.5, 30.0], "elements": "O O O O O O Si Si Si O O O Si O Si Si Si Si O O O O O Si O O O Si O O Si O O O Si O O O Si O O Si O O O O O Si Si O Si O O O O O Si O O Si O Si O Si Si Si O O Si O O O O Hf Hf O Hf Hf O O Hf O O O Hf O O O O O O O Hf O Hf O O O O O Hf Hf O O O Hf Hf Hf O Hf O Hf O O O Hf O Hf O O O O O Hf O O O O O Hf O O Hf O Hf O O O Hf O O Hf Hf O O Ba O O O Ba O Ba O O O Tb Tb Ba O Ba Ba", "tags": "11001100000011010001100001110101101101101100000100001011100001010101011112222112122221212122212121222122211211112112121221211112221211111111221211111111111111111", "positions_angstrom": [[0.388, 5.322, 12.59], [3.394, 4.389, 13.434], [2.245, 6.961, 6.232], [9.739, 0.756, 5.446], [0.797, 0.975, 11.495], [7.042, 10.429, 10.675], [4.377, 3.445, 7.014], [8.325, 4.834, 6.794], [2.793, 5.748, 7.161], [3.972, 4.904, 6.382], [1.731, 2.239, 9.084], [9.006, 8.667, 5.774], [4.562, 0.117, 12.437], [2.152, 9.214, 12.158], [6.05, 4.673, 9.022], [7.323, 0.831, 12.102], [5.438, 9.182, 6.85], [8.047, 7.608, 6.571], [8.058, 1.578, 7.217], [2.502, 2.786, 11.596], [3.651, 7.567, 10.863], [2.16, 9.079, 7.983], [0.265, 2.458, 7.022], [9.608, 6.411, 8.805], [4.755, 3.789, 8.574], [6.996, 4.142, 10.172], [3.143, 7.096, 13.558], [0.787, 9.828, 11.567], [3.973, 8.956, 6.175], [8.417, 4.612, 12.137], [6.451, 1.424, 7.094], [7.491, 2.392, 11.935], [6.223, 5.178, 12.804], [10.213, 9.863, 7.653], [9.874, 4.763, 11.492], [0.031, 3.443, 10.75], [1.187, 9.284, 5.576], [5.533, 6.109, 9.656], [3.687, 3.864, 11.917], [9.506, 5.06, 7.907], [9.55, 6.003, 10.362], [3.351, 8.127, 12.355], [5.422, 9.258, 8.493], [1.712, 4.614, 7.633], [3.032, 2.526, 6.9], [6.487, 8.022, 6.444], [5.645, 2.652, 6.382], [3.929, 6.28, 9.954], [9.346, 2.083, 6.356], [3.34, 6.514, 8.473], [2.411, 8.58, 6.447], [6.914, 4.845, 7.641], [6.021, 0.557, 13.024], [8.411, 7.38, 8.18], [0.508, 9.454, 10.062], [8.569, 0.358, 13.003], [1.257, 2.368, 10.667], [0.404, 7.352, 8.576], [8.251, 6.157, 5.857], [1.647, 2.975, 7.655], [6.047, 0.08, 6.291], [9.255, 9.536, 13.73], [5.942, 1.275, 8.627], [6.807, 3.9, 11.817], [10.173, 9.781, 6.032], [5.704, 0.011, 9.631], [8.738, 3.546, 5.873], [4.523, 0.226, 10.757], [0.667, 8.96, 8.597], [5.161, 3.252, 11.727], [10.134, 9.059, 12.399], [3.52, 0.742, 13.446], [8.902, 3.85, 16.33], [1.996, 4.455, 23.022], [8.993, 4.449, 23.028], [0.244, 0.314, 22.73], [0.249, 7.039, 24.123], [7.36, 8.385, 20.231], [5.49, 4.416, 20.937], [7.247, 5.564, 22.743], [0.19, 10.069, 20.113], [7.247, 0.315, 22.737], [5.498, 5.895, 24.554], [0.228, 3.035, 22.539], [3.745, 1.786, 24.123], [8.608, 6.772, 20.573], [1.994, 0.646, 24.54], [3.446, 5.756, 16.209], [5.492, 3.083, 24.507], [2.039, 9.73, 20.913], [2.004, 8.339, 24.486], [3.763, 8.288, 22.535], [0.24, 1.787, 24.122], [1.311, 3.146, 18.176], [3.754, 7.041, 24.122], [6.358, 6.69, 19.337], [9.0, 8.336, 24.5], [7.654, 9.231, 18.556], [2.0, 5.899, 24.546], [1.987, 3.085, 24.489], [5.499, 9.7, 23.018], [0.05, 6.334, 20.5], [8.996, 0.641, 24.548], [3.748, 0.315, 22.728], [5.504, 8.337, 24.498], [7.288, 5.115, 20.295], [2.653, 1.154, 18.614], [5.498, 4.45, 23.031], [3.111, 1.643, 16.716], [3.692, 3.6, 20.309], [1.803, 4.688, 20.869], [3.32, 3.706, 16.766], [5.49, 0.64, 24.546], [9.171, 4.362, 20.934], [6.375, 5.648, 16.515], [7.243, 1.787, 24.13], [5.616, 9.393, 20.819], [8.995, 9.7, 23.021], [4.694, 8.978, 12.705], [9.002, 5.893, 24.552], [3.753, 3.036, 22.542], [3.508, 7.274, 19.14], [3.751, 5.563, 22.738], [3.749, 8.833, 20.257], [5.1, 8.09, 16.687], [4.401, 2.06, 19.372], [10.43, 5.192, 18.893], [8.986, 3.084, 24.506], [7.241, 3.034, 22.545], [1.997, 9.704, 23.015], [8.878, 9.606, 20.926], [0.245, 5.561, 22.737], [4.874, 6.512, 17.746], [3.708, 9.972, 18.661], [0.377, 3.164, 20.116], [7.293, 3.9, 18.79], [2.086, 2.117, 20.396], [9.874, 1.48, 19.981], [0.116, 4.491, 16.984], [3.939, 4.553, 18.498], [0.243, 8.286, 22.537], [7.251, 7.04, 24.129], [6.995, 3.605, 16.849], [7.253, 8.285, 22.54], [3.373, 5.031, 10.796], [1.766, 8.221, 17.222], [8.121, 8.426, 14.026], [5.07, 3.541, 15.796], [1.546, 3.836, 15.63], [5.237, 0.237, 15.831], [0.338, 6.252, 16.088], [8.111, 7.745, 16.537], [1.004, 10.467, 18.356], [10.236, 9.895, 14.936], [6.802, 1.699, 17.081], [5.007, 5.497, 14.572], [1.631, 5.638, 14.252], [1.365, 1.415, 14.442], [0.406, 8.002, 19.551], [7.083, 1.268, 19.62], [7.458, 7.272, 11.78]]}, "structure_after_r2SCAN": {"cell_angstrom": [10.5, 10.5, 30.0], "elements": "O O O O O O Si Si Si O O O Si O Si Si Si Si O O O O O Si O O O Si O O Si O O O Si O O O Si O O Si O O O O O Si Si O Si O O O O O Si O O Si O Si O Si Si Si O O Si O O O O Hf Hf O Hf Hf O O Hf O O O Hf O O O O O O O Hf O Hf O O O O O Hf Hf O O O Hf Hf Hf O Hf O Hf O O O Hf O Hf O O O O O Hf O O O O O Hf O O Hf O Hf O O O Hf O O Hf Hf O O Ba O O O Ba O Ba O O O Tb Tb Ba O Ba Ba", "tags": "11001100000011010001100001110101101101101100000100001011100001010101011112222112122221212122212121222122211211112112121221211112221211111111221211111111111111111", "positions_angstrom": [[0.403, 5.347, 12.379], [3.367, 4.482, 13.346], [2.245, 6.961, 6.232], [9.739, 0.756, 5.446], [0.76, 1.0, 11.45], [7.025, 10.421, 10.674], [4.377, 3.445, 7.014], [8.325, 4.834, 6.794], [2.793, 5.748, 7.161], [3.972, 4.904, 6.382], [1.731, 2.239, 9.084], [9.006, 8.667, 5.774], [4.545, 0.192, 12.4], [2.168, 9.274, 12.001], [6.05, 4.673, 9.022], [7.303, 0.84, 12.096], [5.438, 9.182, 6.85], [8.047, 7.608, 6.571], [8.058, 1.578, 7.217], [2.45, 2.839, 11.567], [3.729, 7.626, 10.778], [2.16, 9.079, 7.983], [0.265, 2.458, 7.022], [9.608, 6.411, 8.805], [4.755, 3.789, 8.574], [7.001, 4.124, 10.15], [3.13, 7.19, 13.414], [0.762, 9.86, 11.514], [3.973, 8.956, 6.175], [8.396, 4.591, 12.147], [6.451, 1.424, 7.094], [7.469, 2.399, 11.924], [6.173, 5.263, 12.654], [10.213, 9.863, 7.653], [9.808, 4.739, 11.419], [-0.052, 3.414, 10.67], [1.187, 9.284, 5.576], [5.559, 6.122, 9.624], [3.668, 3.891, 11.876], [9.506, 5.06, 7.907], [9.454, 5.995, 10.334], [3.372, 8.22, 12.234], [5.422, 9.258, 8.493], [1.712, 4.614, 7.633], [3.032, 2.526, 6.9], [6.487, 8.022, 6.444], [5.645, 2.652, 6.382], [3.96, 6.297, 9.928], [9.346, 2.083, 6.356], [3.34, 6.514, 8.473], [2.411, 8.58, 6.447], [6.914, 4.845, 7.641], [5.992, 0.618, 13.013], [8.411, 7.38, 8.18], [0.399, 9.478, 10.032], [8.552, 0.343, 12.99], [1.218, 2.393, 10.64], [0.404, 7.352, 8.576], [8.251, 6.157, 5.857], [1.647, 2.975, 7.655], [6.047, 0.08, 6.291], [9.216, 9.491, 13.681], [5.942, 1.275, 8.627], [6.779, 3.915, 11.794], [10.173, 9.781, 6.032], [5.698, 0.018, 9.624], [8.738, 3.546, 5.873], [4.511, 0.286, 10.72], [0.667, 8.96, 8.597], [5.135, 3.253, 11.7], [10.16, 9.073, 12.382], [3.454, 0.776, 13.369], [8.728, 3.975, 15.898], [1.706, 4.62, 22.564], [8.703, 4.614, 22.57], [-0.046, 0.478, 22.272], [-0.041, 7.203, 23.666], [7.055, 8.551, 19.778], [5.204, 4.552, 20.497], [6.957, 5.729, 22.285], [-0.1, 10.157, 19.624], [6.957, 0.48, 22.279], [5.208, 6.06, 24.096], [-0.062, 3.2, 22.081], [3.455, 1.95, 23.665], [8.342, 6.938, 20.067], [1.704, 0.81, 24.082], [3.204, 5.793, 15.885], [5.203, 3.248, 24.05], [1.739, 9.868, 20.443], [1.714, 8.503, 24.028], [3.473, 8.452, 22.077], [-0.05, 1.952, 23.664], [1.072, 3.187, 17.813], [3.464, 7.206, 23.665], [6.025, 6.854, 19.01], [8.71, 8.501, 24.042], [7.274, 9.333, 18.064], [1.71, 6.064, 24.088], [1.698, 3.25, 24.031], [5.209, 9.865, 22.561], [-0.222, 6.455, 20.031], [8.706, 0.805, 24.09], [3.458, 0.48, 22.27], [5.214, 8.502, 24.04], [7.005, 5.287, 19.897], [2.362, 1.295, 18.233], [5.209, 4.614, 22.573], [2.919, 1.723, 16.351], [3.401, 3.725, 19.904], [1.523, 4.853, 20.427], [3.21, 3.771, 16.348], [5.2, 0.805, 24.088], [8.896, 4.526, 20.503], [6.195, 5.832, 16.286], [6.953, 1.952, 23.672], [5.33, 9.582, 20.376], [8.705, 9.864, 22.563], [4.705, 9.049, 12.635], [8.712, 6.058, 24.094], [3.463, 3.201, 22.084], [3.2, 7.395, 18.794], [3.461, 5.727, 22.28], [3.468, 8.986, 19.834], [4.546, 8.073, 16.242], [4.118, 2.18, 18.975], [10.163, 5.255, 18.475], [8.696, 3.248, 24.048], [6.951, 3.198, 22.087], [1.707, 9.869, 22.557], [8.572, 9.772, 20.456], [-0.045, 5.726, 22.279], [4.574, 6.588, 17.457], [3.436, 10.088, 18.214], [0.086, 3.28, 19.733], [7.083, 4.09, 18.402], [1.805, 2.255, 20.034], [9.604, 1.604, 19.532], [-0.053, 4.526, 16.601], [3.707, 4.664, 18.104], [-0.047, 8.451, 22.08], [6.961, 7.205, 23.672], [6.833, 3.721, 16.47], [6.963, 8.45, 22.082], [3.385, 5.053, 10.743], [1.633, 8.441, 16.705], [8.084, 8.367, 13.893], [4.977, 3.702, 15.47], [1.377, 3.868, 15.276], [5.12, 0.147, 15.815], [0.193, 6.321, 15.797], [8.221, 7.602, 16.369], [0.737, 10.604, 17.903], [10.18, 9.772, 14.921], [6.654, 1.851, 16.834], [4.906, 5.828, 14.372], [1.569, 5.75, 14.06], [1.215, 1.457, 14.279], [0.073, 8.116, 19.028], [6.858, 1.494, 19.35], [7.426, 7.303, 11.626]]}, "notes_on_the_results": {"known_limit": "Where our DFT code holds a lanthanide's 4f shell in the core, it uses pslibrary's PAW files with an added f projector. That projector was set by agreement with VASP, so a repeat in VASP isn't wholly independent. "}, "run_times": ["melt and quench of 2 cells with the learned potential PET-MAD, 64 runs (161 atoms): 2,252 to 5,806 s each on 4 vCPUs (AMD EPYC, Intel Xeon).", "r²SCAN relaxation in our DFT code, 127 runs (161 atoms): 147 to 1,047 s each on 16 vCPUs (AMD EPYC, Intel Xeon).", "HSE06 single point in our DFT code, 4 runs (161 atoms): 501 to 868 s each on 16 vCPUs (AMD EPYC, Intel Xeon)."]}